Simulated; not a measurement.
{"formula": "La3Rh2Ge4", "space_group": "C2/m", "property": "orbital make-up of the electronic states", "method": {"name": "r²SCAN, with Löwdin's projections of the states", "program": "our DFT code", "known_error": "In our tests on 61 crystals, our DFT code and VASP agreed within 0.05 eV on a centre and 1 point on a share nine times in ten, but another choice of orbitals often changes a share by 10 to 60% of itself, and typically moves a centre by 0.1 eV, or by 0.3 for an early metal's d and 0.7 for a metal's p."}, "notes": ["Our DFT code projects the states on free atoms' orbitals, made orthogonal by Löwdin's method, and our own script averages over energy, so counts and shares are approximate.", "A shell's centre is the mean energy of the middle 80% of its filled states, over all its element's atoms, and its marks are the means around their 10% and 90% points. Its count includes its share of the bonds, so a formally empty shell has one too.", "Energies are from the Fermi level, and states are counted down to −12 eV, or −17 for La 5d, Ge 4s and Ge 4p. A shell may have gaps between its marks, so its centre is a mean and needn't be a level. Weight in a distant band can pull a mark far out, and the centre too.", "Densities of states are of both spins, and are converged to about 5%, except beside narrow peaks and in dips. Those at the Fermi level are averaged over about 0.1 eV, so beside a steep edge they take in its tail.", "The rest of the states lies in shells that aren't named, such as most elements' outer s, or in no orbital, as between the atoms. Most metals' empty p shells aren't projected on, so their neighbours' counts and shares take in part of that weight.", "The d shell of La is wide enough to take in part of the neighbours' states, so its weight in the filled states and at the Fermi level can be too high.", "The f shell of La is empty in the free atom, so its count is mixed in from other states, and its weight in the filled states and at the Fermi level depends much on the projection."], "values": {"filled_shells": {"La 5d": {"electrons_per_atom": 2.0, "centre_eV": -2.34, "lower_mark_eV": -7.4, "upper_mark_eV": -0.3}, "La 4f": {"electrons_per_atom": 0.2, "centre_eV": -1.55, "lower_mark_eV": -4.5, "upper_mark_eV": -0.2}, "Rh 4d": {"electrons_per_atom": 8.4, "centre_eV": -2.39, "lower_mark_eV": -3.8, "upper_mark_eV": -1.0}, "Ge 4s": {"electrons_per_atom": 1.3, "centre_eV": -8.62, "lower_mark_eV": -10.2, "upper_mark_eV": -4.6}, "Ge 4p": {"electrons_per_atom": 2.8, "centre_eV": -2.65, "lower_mark_eV": -5.8, "upper_mark_eV": -0.5}}, "states_at_the_fermi_level_per_eV_per_atom": 0.6, "mean_states_per_eV_per_atom_in_ranges_from_the_fermi_level": {"−1.5 to 0 eV": 0.7, "−0.3 to 0 eV": 0.57, "0 to 0.3 eV": 0.63, "0 to 1.5 eV": 0.51}, "shares_at_the_fermi_level_percent": {"La 5d": 35, "Ge 4p": 33, "Rh 4d": 19, "La 4f": 5, "Ge 4s": 2, "the rest": 7}, "states_at_the_fermi_level_per_eV_per_atom_of_its_element": {"La 5d": 0.64, "La 4f": 0.082, "Rh 4d": 0.51, "Ge 4s": 0.025, "Ge 4p": 0.44}}, "structure": {"cell": {"a": 11.615, "b": 4.217, "c": 8.578, "beta": 101.24}, "sites": [["La", "2a", 0, 0, 0], ["La", "4i", 0.3328, 0, 0.3424], ["Rh", "4i", 0.3981, 0, 0.7292], ["Ge", "4i", 0.0513, 0, 0.382], ["Ge", "4i", 0.2681, 0, 0.9217]], "relaxed_in": "r²SCAN", "starting_structure": "a calculated one from the Alexandria database"}, "ground_state": {"method": "r²SCAN", "program": "our DFT code", "energy_above_hull_meV_per_atom": 32, "magnetic_order": "none"}, "notes_on_the_results": {"notes": ["Within 1.5 eV of the Fermi level the density of states, per eV and atom and averaged over about 0.1 eV, is highest (0.90) at −1.20 eV. Within 1.5 eV of the Fermi level it is lowest (0.34) at the upper end of that range."]}, "run_times": {"this_property": ["Our DFT code, r²SCAN single point with density of states (9 atoms, 405 k-points, 2,312-point k-mesh for the density of states): 85 s on 16 vCPUs (Intel Xeon)."]}}